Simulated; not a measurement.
{"formula": "Cs2PdBr2F4", "space_group": "I4/mmm", "property": "electric field gradients and quadrupole couplings", "method": {"name": "r²SCAN+rVV10", "program": "dft", "known_error": "In our tests on 74 crystals, 83 quadrupole couplings of various elements lay typically 10% from the measured ones, and within 25% four times in five, though small ones can be far off."}, "notes": ["The gradients are for atoms at rest. Vzz is the tensor's principal value of largest size. A coupling is the size of eQVzz/h, for the isotope's tabulated quadrupole moment Q (Stone, IAEA, INDC(NDS)-0833, 2021)."], "caution": "The crystal's structure or ground state is in some doubt; see the notes after the results.", "values": {"sites": {"Cs": {"Vzz_1e21_V_per_m2": 8.12, "asymmetry": 0.0, "isotope": "133Cs", "quadrupole_coupling_size_MHz": 0.673, "highest_NQR_line_MHz": 0.144}, "Pd": {"Vzz_1e21_V_per_m2": null}, "Br": {"Vzz_1e21_V_per_m2": 59.1, "asymmetry": 0.0, "Vzz_axis": "along c (towards a neighbouring Pd)", "isotope": "79Br", "quadrupole_coupling_size_MHz": 441, "highest_NQR_line_MHz": 221}, "F": {"Vzz_1e21_V_per_m2": 20.5, "asymmetry": 0.07}}}, "structure": {"cell": {"a": 7.11, "c": 8.083}, "sites": [["Cs", "4d", 0, 0.5, 0.25], ["Pd", "2a", 0, 0, 0], ["Br", "4e", 0, 0, 0.3056], ["F", "8h", 0.1927, 0.1927, 0]], "relaxed_in": "r²SCAN+rVV10", "starting_structure": "a calculated one from the Alexandria database"}, "ground_state": {"method": "r²SCAN+rVV10", "program": "dft", "energy_above_hull_meV_per_atom": 33, "magnetic_order": "none"}, "notes_on_the_results": {"notes": ["In 10²¹ V/m², Vzz comes out as −1.02 (asymmetry 0.00) at Pd. That isn't given as a value, since it's what is left of large parts that cancel, on which our codes have disagreed.", "By Löwdin's projections, Br's p orbital along the axis of Vzz holds 1.42 electrons, and the two across it 1.87 each on average. These counts move charge from anions to cations, so they compare only between sites with like neighbours, and to about 0.03 electron. In our tests such counts followed large changes of a gradient, but not always those of about 10%.", "The remaining notes are on the crystal's structure and ground state.", "In our tests on compounds of Rh, Ir, Pd, Pt or Au with oxygen or a halogen, so narrow a gap in r²SCAN+rVV10 was typically 45 to 65% narrower than HSE06's, which may itself be too wide."]}, "run_times": {"this_property": ["r²SCAN+rVV10 single point with electric field gradients (9 atoms, 192 k-points): 18 s on 4 vCPUs (Intel Xeon).", "r²SCAN+rVV10 single point (9 atoms, 192 k-points): 23 s on 4 vCPUs (Intel Xeon).", "Together these used 2.7 vCPU-minutes."]}}